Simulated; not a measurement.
{"formula": "Mg4ZnO5", "space_group": "C2/m", "property": "band gap under pressure", "method": {"name": "r²SCAN, from cells of slightly less and more volume with the shape and atoms relaxed, at 0 K", "program": "dft", "known_error": "In our tests of r²SCAN on nine mostly stiff crystals without moments, the gap's dE/d ln V was on average 1.0 eV from the measured one and its dE/dP 7 meV per GPa, though a soft crystal's error per GPa can be many times that."}, "notes": ["The remaining notes are on the crystal's structure and ground state.", "The gap in r²SCAN is typically 20 to 30% too narrow, by our tests."], "values": {"gap_slope_with_pressure_meV_per_GPa": 45.7, "gap_slope_with_log_volume_eV": -7.84, "least_direct_gap_slope_with_log_volume_eV": -8.13, "hydrostatic_bulk_modulus_GPa": 171}, "structure": {"cell": {"a": 9.89, "b": 2.984, "c": 7.304, "beta": 119.53}, "sites": [["Mg", "4i", 0.2017, 0, 0.7996], ["Mg", "4i", 0.4016, 0, 0.602], ["Zn", "2a", 0, 0, 0], ["O", "2c", 0, 0, 0.5], ["O", "4i", 0.2013, 0, 0.303], ["O", "4i", 0.3974, 0, 0.1022]], "relaxed_in": "r²SCAN", "starting_structure": "a calculated one from the Alexandria database"}, "ground_state": {"method": "r²SCAN", "program": "dft", "energy_above_hull_meV_per_atom": 18, "band_gap_eV": 4.35, "magnetic_order": "none"}, "notes_on_the_results": {"notes": ["With 2% less and more volume (steps of 0.02 in ln V), and the shape and atoms relaxed, the pressure changes by +3.57 and −3.29 GPa, which is a bulk modulus of 171 GPa. Each 1% of volume changes a by 0.33%, b by 0.34% and c by 0.33%, and the angles too.", "The r²SCAN gap changes by +159 meV when squeezed and by −155 meV when stretched, so dE/d ln V is −7.84 eV and dE/dP is 45.7 meV per GPa.", "The least direct gap changes by +164 meV when squeezed and by −161 meV when stretched, so its dE/d ln V is −8.13 eV and its dE/dP is 47.4 meV per GPa."]}, "run_times": {"this_property": ["r²SCAN relaxation in a fixed cell (10 atoms, 432 k-points, 1 step): 5 s on 16 vCPUs (AMD EPYC).", "r²SCAN relaxation in a fixed cell, 6 runs (10 atoms, 432 k-points): from 15 s (3 steps) to 30 s (4 steps) on 4 vCPUs (Intel Xeon), summing to 2.2 min.", "r²SCAN single point with band energies, 3 runs (10 atoms, 108 k-points, bands at 86 k-points): 8 to 18 s each on 4 vCPUs (Intel Xeon), summing to 37 s.", "Together these used 13 vCPU-minutes."]}}